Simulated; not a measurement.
{"formula": "ZnIn3AsSe4", "space_group": "P1", "property": "quasiparticle band gap", "method": {"name": "G₀W₀ from r²SCAN, without phonons or spin–orbit coupling, but for the values that name the coupling", "program": "dft", "known_error": "In our tests on 16 semiconductors with heavy atoms, none an oxide, G₀W₀ from r²SCAN missed the measured band gap by 0.2 eV on average without spin–orbit coupling, and by 0.13 with it."}, "notes": ["For the gap with spin–orbit coupling, each band edge is moved as the coupling moves it in r²SCAN.", "The DFT code gives the quasiparticle levels, and our own scripts extrapolate them in plane waves and k-points and interpolate them onto a denser mesh of k-points."], "values": {"band_gap_eV": 1.89, "gap_type": "direct", "valence_top_at": "Γ", "conduction_bottom_at": "Γ", "least_direct_gap_eV": 1.89, "numerical_error_eV": 0.07, "quasiparticle_weight_at_valence_top": 0.76, "quasiparticle_weight_at_conduction_bottom": 0.79, "gap_between_the_same_states_in_r²SCAN_eV": 1.28, "gap_between_the_same_states_with_bare_exchange_eV": 6.7, "band_gap_with_spin_orbit_eV": 1.8, "least_direct_gap_with_spin_orbit_eV": 1.8}, "structure": {"cell": {"a": 5.804, "b": 7.1, "c": 7.135, "alpha": 80.23, "beta": 66.01, "gamma": 66.07}, "sites": [["Zn", "1a", 0, 0, 0], ["In", "1a", 0.4169, 0.3847, 0.8057], ["In", "1a", 0.6292, 0.5931, 0.1942], ["In", "1a", 0.823, 0.7948, 0.5971], ["As", "1a", 0.4395, 0.711, 0.9032], ["Se", "1a", 0.0752, 0.2676, 0.1227], ["Se", "1a", 0.2693, 0.462, 0.488], ["Se", "1a", 0.6455, 0.9208, 0.2978], ["Se", "1a", 0.9034, 0.0997, 0.6841]], "relaxed_in": "r²SCAN+rVV10", "starting_structure": "a calculated one from the Materials Project"}, "ground_state": {"method": "r²SCAN+rVV10", "program": "dft", "energy_above_hull_meV_per_atom": 6, "band_gap_eV": 1.25, "magnetic_order": "none"}, "notes_on_the_results": {"notes": ["G₀W₀ starts from r²SCAN without rVV10, whose gap on this structure is 1.28 eV.", "On 32 k-points, with the screening and the empty bands cut off at 100 eV, G₀W₀'s gap is an unconverged 1.82 eV. Extrapolating the mesh, from 12 and 32 points, changes that by +0.06 eV. Extrapolating the basis, by runs with harder PAW files and cutoffs of up to 260 eV on a coarser mesh, and by a remainder that is fitted to higher cutoffs in small cells, changes it by +0.01 eV. The numerical error is about ±0.07 eV, mostly from the k-mesh."]}, "run_times": {"this_property": ["G₀W₀@r²SCAN quasiparticle energies with their ground state, 4 runs (9 atoms): from 27 s (4 k-points, 622 bands, 100 eV screening cutoff) to 1.8 min (4 k-points, 1,262 bands, 165 eV screening cutoff) on 4 vCPUs (Intel Xeon), summing to 4.2 min.", "G₀W₀@r²SCAN quasiparticle energies with their ground state, 2 runs (9 atoms): 28 s (32 k-points, 622 bands, 100 eV screening cutoff) and 90 s (4 k-points, 2,418 bands, 260 eV screening cutoff) on 16 vCPUs.", "r²SCAN+rVV10 single point with band energies, 2 runs (9 atoms, 48 k-points): 11 s (bands at 16 k-points) and 11 s (bands at 1 k-point) on 4 vCPUs (AMD EPYC 9R45).", "r²SCAN single point (9 atoms, 48 k-points): 21 s on 4 vCPUs (AMD EPYC).", "r²SCAN single point (9 atoms, 210 k-points): 20 s on 16 vCPUs (AMD EPYC).", "r²SCAN single point with band energies (9 atoms, 48 k-points, bands at 160 k-points): 19 s on 16 vCPUs (AMD EPYC).", "r²SCAN single point with band energies (9 atoms, 48 k-points, bands at 7 k-points): 21 s on 4 vCPUs (AMD EPYC).", "r²SCAN+SOC single point with band energies (9 atoms, 48 k-points, with a search for the band edges over many further k-points): 79 s on 4 vCPUs (Intel Xeon 6975P-C).", "r²SCAN single point with band energies (9 atoms, 48 k-points, bands at 1 k-point): 10 s on 4 vCPUs (Intel Xeon 6975P-C).", "Together these used 69 vCPU-minutes."]}}